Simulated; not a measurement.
{"material": "amorphous In₆₇Zn₃₃ oxide", "family": "amorphous oxide semiconductors", "design": {"base": "In", "second": "Zn", "second_percent": 33, "third": null, "third_percent": 0, "fourth": null, "fourth_percent": 0}, "nominal_atomic_percent": {"In": 28.69, "O": 57.17, "Zn": 14.13}, "method": "One cell of this glass, which learned potentials quenched from the melt and DFT then relaxed. One cell's values scatter about the glass's. Springs kept the hot anions from pairing. So fast a quench leaves more disorder than a real glass has, and the composition may really crystallise or unmix. VASP then calculated the cells in r²SCAN+rVV10 at one k-point, without spin. A cell counts as relaxed if no force is over 0.15 eV/Å. A learned potential proposes how the ions follow a strain or a field, and directions in which it slides are pinned. That can leave one cell's modulus a fifth too high. The moduli are Voigt's averages, an upper bound. Neighbours are counted within 1.32 times the cation's usual distance to its three nearest anions, and their means are over the cations. The mean bond length averages each kind of bond's median. The formation energy is from the elements' crystals and molecules, whose runs had their own cutoff and k-meshes, with no correction. The electrons' responses are plain r²SCAN's. ε∞ is from our DFT code, by perturbation theory on a 3×3×3 mesh, with the cells as VASP had relaxed them. The ions' part of κ is VASP's, with Born charges from a finite field at one k-point. The spectrum is VASP's, of independent electrons on a 3×3×3 mesh, with the empty bands raised by HSE06's shift. Tauc's line is fitted where α is 30,000 to 200,000 per cm, and no gap is given where it ends well below the cells' lowest transitions. The index is at 633 nm, from our DFT code's ε∞, with that spectrum's dispersion.", "check_against_measurements": {"summary": "Against measurements on dense films and bulk glasses of oxides and oxynitrides, this method's mean error, and its root-mean-square error in a change, were: density 1% low and 5% (45 cases); Young's modulus 18% low and 21% (29 cases); index 1% high and 3% (34 cases); dielectric constant κ 3% low and 37% (76 cases); Tauc gap 13% low and 23% (31 cases, and 1 with no value). Over amorphous materials of all sorts, they were 1% high and 2% for 50 bond lengths, and 1% high and 13% for 53 coordination numbers. No formation energy or thermal conductivity was compared. Those cases had ε∞ from VASP's finite field at one k-point, so the index and κ with our DFT code's ε∞ haven't been compared with measurements.", "properties": {"density": {"bar": "met", "least_change_taken_as_resolved": "12%"}, "Young's modulus": {"bar": "missed, with an error in a change of 21% (23% among films), against a bar of 11% and 64% for predicting no change", "least_change_taken_as_resolved": "26%"}, "refractive index": {"bar": "missed, with an error in a change of 4.1% among films, against a bar of 3.5% and 19% for predicting no change", "least_change_taken_as_resolved": "7%"}, "dielectric constant κ": {"bar": "missed, with an error in a change of 37% (45% among films), against a bar of 15% and 90% for predicting no change", "least_change_taken_as_resolved": "57%"}, "mean bond length": {"bar": "missed, with an error in a change of 2.7% among films, against a bar of 2% and 22% for predicting no change", "least_change_taken_as_resolved": "4%"}, "mean coordination number": {"bar": "missed, with an error in a change of 13% (15% among films), against a bar of 10% and 69% for predicting no change", "least_change_taken_as_resolved": "17%"}}}, "atoms_in_the_cell": {"In": 30, "O": 59, "Zn": 14}, "density_g_per_cm3": 6.619, "youngs_modulus_gpa": 115.757, "mean_coordination": 5.273, "mean_bond_length_angstrom": 2.121, "formation_energy_ev_per_atom": -1.711, "static_dielectric_constant": 15.178, "refractive_index": 2.208, "bulk_modulus_gpa": 110.896, "shear_modulus_gpa": 43.648, "electronic_dielectric_constant": 4.533, "hse06_gap_between_levels_at_gamma_ev": 2.046, "failures": [], "structure_from_the_learned_potential": {"cubic_cell_side_angstrom": 11.035, "positions_angstrom": {"In": [[0.209, 7.819, 10.626], [9.728, 10.991, 9.334], [5.454, 6.542, 10.194], [6.393, 9.587, 4.303], [8.456, 9.863, 1.461], [2.821, 10.991, 10.279], [8.108, 8.221, 9.419], [10.988, 5.637, 5.202], [4.253, 0.872, 5.014], [8.301, 5.416, 0.13], [2.748, 5.03, 3.721], [7.805, 5.294, 7.25], [2.734, 8.203, 8.581], [3.035, 8.317, 4.747], [5.965, 7.176, 2.437], [7.465, 1.547, 3.783], [8.413, 4.546, 3.274], [5.708, 4.208, 5.038], [7.095, 0.392, 6.911], [10.191, 10.623, 5.053], [1.682, 0.264, 6.973], [5.727, 8.372, 7.175], [2.26, 3.346, 7.027], [0.628, 2.235, 10.228], [0.58, 4.558, 1.396], [3.371, 8.832, 1.365], [5.149, 4.233, 1.791], [10.911, 5.292, 8.555], [0.38, 2.226, 3.663], [0.082, 7.801, 2.911]], "O": [[7.629, 5.086, 5.192], [6.958, 6.837, 8.3], [6.459, 3.301, 3.298], [8.866, 1.154, 7.78], [7.003, 9.727, 8.218], [9.703, 6.389, 9.938], [6.878, 7.912, 5.471], [5.051, 2.287, 0.994], [0.213, 1.43, 5.617], [2.157, 8.722, 10.638], [8.095, 10.958, 5.031], [9.261, 3.95, 7.93], [7.011, 5.44, 1.872], [5.419, 10.314, 6.069], [2.649, 10.365, 5.242], [2.844, 10.266, 8.342], [2.569, 10.948, 1.407], [1.939, 8.854, 2.944], [1.654, 6.702, 4.502], [9.274, 2.682, 3.777], [4.822, 10.424, 0.044], [3.53, 4.311, 5.529], [0.742, 4.289, 3.653], [2.739, 2.107, 10.54], [0.894, 4.356, 10.252], [7.235, 7.29, 0.013], [5.633, 0.353, 3.395], [6.153, 1.546, 8.889], [7.448, 8.645, 2.739], [10.388, 9.07, 1.236], [9.667, 6.229, 3.685], [4.513, 7.182, 0.959], [5.727, 4.47, 7.192], [8.027, 10.204, 10.515], [11.019, 10.045, 6.913], [10.113, 8.644, 4.522], [6.084, 1.999, 5.751], [3.486, 1.693, 6.84], [0.469, 2.362, 1.452], [10.02, 8.935, 9.165], [7.302, 4.028, 10.006], [3.032, 4.718, 8.366], [4.808, 5.555, 3.484], [2.856, 4.16, 1.783], [9.74, 6.633, 6.706], [0.501, 4.366, 6.707], [0.572, 0.092, 10.391], [0.054, 0.154, 3.156], [4.7, 8.019, 9.028], [0.904, 1.985, 8.117], [0.665, 6.611, 1.293], [8.143, 0.821, 1.902], [9.463, 4.204, 1.372], [3.772, 7.519, 6.576], [9.557, 1.872, 10.357], [4.754, 4.659, 10.707], [2.736, 1.69, 3.595], [0.963, 7.167, 8.506], [4.641, 8.614, 3.391]], "Zn": [[5.295, 0.492, 1.538], [9.385, 2.189, 1.283], [10.293, 2.468, 7.006], [4.067, 5.635, 7.047], [8.275, 2.648, 9.104], [0.487, 10.751, 1.267], [2.019, 10.836, 3.41], [5.19, 2.576, 7.516], [2.942, 4.133, 10.207], [8.634, 7.418, 4.971], [5.739, 2.908, 10.315], [2.905, 2.106, 1.579], [6.216, 10.702, 9.783], [10.667, 8.237, 7.382]]}}, "structure_relaxed_by_dft": {"cubic_cell_side_angstrom": 10.999, "positions_angstrom": {"In": [[0.218, 7.774, 10.609], [9.792, 10.928, 9.148], [5.455, 6.522, 10.143], [6.365, 9.572, 4.29], [8.43, 9.851, 1.415], [2.843, 10.943, 10.24], [8.091, 8.199, 9.396], [10.934, 5.635, 5.177], [4.211, 0.88, 5.001], [8.283, 5.385, 0.143], [2.727, 4.99, 3.707], [7.774, 5.283, 7.231], [2.732, 8.154, 8.556], [3.018, 8.289, 4.73], [5.966, 7.159, 2.436], [7.449, 1.557, 3.799], [8.391, 4.529, 3.285], [5.682, 4.197, 5.018], [7.039, 0.413, 6.894], [10.145, 10.606, 5.079], [1.67, 0.274, 6.967], [5.703, 8.355, 7.154], [2.232, 3.335, 6.993], [0.65, 2.211, 10.178], [0.579, 4.53, 1.388], [3.376, 8.789, 1.361], [5.134, 4.227, 1.773], [10.885, 5.266, 8.518], [0.338, 2.213, 3.64], [0.073, 7.799, 2.92]], "O": [[7.584, 5.112, 5.173], [6.927, 6.816, 8.29], [6.445, 3.296, 3.276], [8.827, 1.171, 7.69], [7.014, 9.691, 8.161], [9.685, 6.334, 9.923], [6.827, 7.879, 5.44], [5.024, 2.272, 0.999], [0.258, 1.416, 5.593], [2.166, 8.659, 10.609], [8.055, 10.903, 5.022], [9.223, 3.947, 7.895], [7.002, 5.426, 1.872], [5.372, 10.29, 6.052], [2.596, 10.321, 5.24], [2.831, 10.214, 8.305], [2.584, 10.933, 1.405], [1.933, 8.821, 2.92], [1.653, 6.67, 4.497], [9.237, 2.71, 3.975], [4.833, 10.361, 0.048], [3.516, 4.276, 5.509], [0.713, 4.274, 3.63], [2.761, 2.095, 10.462], [0.885, 4.334, 10.22], [7.229, 7.278, 0.032], [5.61, 0.37, 3.4], [6.131, 1.528, 8.844], [7.436, 8.65, 2.727], [10.354, 9.032, 1.245], [9.619, 6.247, 3.655], [4.515, 7.136, 0.954], [5.701, 4.471, 7.18], [8.045, 10.208, 10.438], [10.883, 10.104, 7.031], [10.168, 8.602, 4.639], [6.056, 2.015, 5.724], [3.47, 1.687, 6.84], [0.469, 2.324, 1.434], [10.011, 8.859, 9.165], [7.293, 3.981, 9.999], [2.975, 4.729, 8.33], [4.782, 5.542, 3.474], [2.84, 4.141, 1.758], [9.69, 6.609, 6.7], [0.482, 4.341, 6.654], [0.609, 0.063, 10.327], [0.024, 0.134, 3.151], [4.698, 8.03, 9.016], [0.869, 1.991, 8.077], [0.659, 6.579, 1.313], [8.133, 0.843, 1.919], [9.427, 4.144, 1.396], [3.761, 7.496, 6.555], [9.558, 1.821, 10.258], [4.751, 4.641, 10.657], [2.71, 1.705, 3.605], [0.964, 7.132, 8.439], [4.626, 8.596, 3.371]], "Zn": [[5.281, 0.478, 1.543], [9.325, 2.16, 1.173], [10.229, 2.493, 6.91], [4.044, 5.623, 7.022], [8.258, 2.62, 9.052], [0.484, 10.727, 1.248], [2.001, 10.798, 3.393], [5.154, 2.591, 7.501], [2.94, 4.127, 10.173], [8.598, 7.407, 4.976], [5.715, 2.876, 10.28], [2.891, 2.086, 1.573], [6.225, 10.654, 9.75], [10.63, 8.22, 7.344]]}}, "run_times": ["r²SCAN response to a field in our DFT code, 4 runs (98 to 103 atoms): 27 to 32 s each on one H100."]}